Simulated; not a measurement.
{"formula": "VN", "space_group": "I4/mmm", "property": "the elastic constants, and the bulk, shear and Young's moduli, in a hybrid", "method": {"name": "small strains in a hybrid, starting from the crystal as relaxed in B3LYP", "program": "dft", "run_in": "B3LYP", "as_run": ["The DFT code strained the relaxed crystal in B3LYP. Its stresses aren't corrected for its coarse k-mesh, since we make no such correction for a magnetic insulator."], "by_quantity": ["elastic constant C₁₁, elastic constant C₁₂, elastic constant C₁₃, elastic constant C₃₃, elastic constant C₄₄, elastic constant C₆₆: B3LYP; in the listed cell's axes, as a mean over any domains of the calculated I4/mmm structure"], "in_general": "The crystal is strained slightly along each independent direction, in the hybrid that relaxed it and its own magnetic order. Each cell's atoms are relaxed on a coarse k-mesh, and r²SCAN's change of stress on a fine one corrects for that, except in a magnetic or correlated insulator, or where a strain nearly closes r²SCAN's gap. The moduli are Hill's means at 0 K. The DFT code relaxes the crystal and each strained cell's atoms, and gives the stresses. Our own scripts combine them and fit the constants."}, "notes": ["The DFT code strained the relaxed crystal in B3LYP. Its stresses aren't corrected for its coarse k-mesh, since we make no such correction for a magnetic insulator."], "structure": {"cell": {"a": 3.032, "c": 4.092}, "sites": [["V", "2a", 0, 0, 0], ["N", "2b", 0, 0, 0.5]], "relaxed_in": "B3LYP", "starting_structure": "a measured one from the Crystallography Open Database"}, "values": {"bulk_modulus_in_GPa": 248, "shear_modulus_in_GPa": 179, "Young's_modulus_in_GPa": 434}, "notes_on_the_results": {"notes": ["Elastic constants in GPa (atoms relaxed under strains of about 1%, x along a and y in the plane of a and b): C₁₁ = 413, C₁₂ = 190, C₁₃ = 98.5, C₃₃ = 651, C₄₄ = 167, C₆₆ = 239.", "A polycrystal, by Hill's mean: bulk modulus 248 GPa, shear modulus 179 GPa, Young's modulus 434 GPa, Poisson's ratio 0.21."]}, "run_times": {"this_calculation": ["B3LYP relaxation in a fixed cell for the elastic constants, 5 runs (8 atoms, 147 k-points, spin-polarised): from 1.8 min (3 steps) to 2.7 h (6 steps) on 16 vCPUs, summing to 2.9 h."]}}